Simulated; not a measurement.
{"material": "amorphous SiO₂/largely crystalline HfO₂ with an oxide layer of 75% Mg and 25% V", "family": "dipole layers between amorphous silica and largely crystalline hafnia", "design": {"dopant": "V", "codopant": "Mg", "share": 75}, "added_cations_1e14_per_cm2": {"Mg": 5.44, "V": 1.81}, "method": "Learned potentials made this structure. NEP89 quenched the two films, and PET-MAD relaxed them, and then, with every mass set to 25 u, melted the middle of the stack at 5000 K, held it at 3200 K for 4.5 ps, cooled it to 1400 K in 9 ps and then to 100 K, and relaxed it. r²SCAN at 500 eV (PAW, Γ point, dipole correction) then relaxed it for up to 12 steps, towards 0.12 eV/Å. Atoms tagged 0 stayed where the potentials put them, and those tagged 2 moved as one body. The undoped stacks' and crystalline oxides' values were calculated beforehand in the DFT code, with the same PAW files. A threshold shift is the vacuum step of a blank, which is the same stack with a layer of HfO₂, less this stack's.", "check_against_measurements": "This method missed its check: for six elements, differences between mean shifts were 0.32 V off, where 0.25 was allowed and predicting no change gives 0.44. That supports a large change's direction, and not its size. The other quantities are unchecked. No measured shift was compared for V.", "limits": "There is no silicon channel, gate metal or fixed charge, and the layer was put at the interface by hand. The potentials have no explicit long-range electrostatics. PET-MAD's energies favour large dipoles more than r²SCAN's do, so it probably exaggerates differences between layers. The slab's free faces can set its gap. The melt's height is fixed by an assumed volume for each oxide, which the added thickness mostly repeats.", "note": "This is one small glass. Its step scatters from glass to glass by 0.6 to 1.2 V, depending on the layer, so only the mean of many is a prediction. A state's shares are as the DFT code divides it among the atoms, and another division would give other shares.", "zero_of_the_shifts": "The blank only adds HfO₂ to HfO₂, which should shift nothing, yet its vacuum step lies 0.26 ± 0.05 V from that of the stack with no layer, for an unknown cause. So the zero of these shifts is unsure by about that much, and those from the blank were mostly more negative than the measured ones.", "threshold_shift_of_all_cells_V": {"mean": -0.298, "standard_error": 0.081, "cells": 127, "mean_from_the_stack_with_no_layer": -0.029}, "r2SCAN": {"vacuum_step_hafnia_less_silica_eV": -2.544, "slab_gap_eV": 1.816, "highest_filled_state_shares": {"Si": 0.03, "O": 0.95, "Hf": 0.0, "Mg": 0.01, "V": 0.0}, "lowest_empty_state_shares": {"Si": 0.0, "O": 0.27, "Hf": 0.03, "Mg": 0.01, "V": 0.69}, "threshold_shift_V": 0.462, "largest_force_left_eV_per_angstrom": 0.044, "dopants": {"Mg": {"effective_coordination_number": 4.16, "oxygen_bond_angstrom": 2.014, "share_of_its_oxygens_on_Si": 0.43, "share_of_its_oxygens_on_Hf": 0.57}, "V": {"effective_coordination_number": 4.17, "oxygen_bond_angstrom": 1.733, "share_of_its_oxygens_on_Si": 0.33, "share_of_its_oxygens_on_Hf": 0.44}}, "Si_O_Si_bridges": 42, "oxygens_on_one_Si": 12, "O_O_bonds": 0}, "structure_from_the_learned_potentials": {"cell_angstrom": [10.5, 10.5, 29.0], "elements": "Si Si Si O O Si O Si O O O O O Si O Si O Si O O O Si O O Si O O O O O Si Si Si O Si Si O Si O O O O Si O Si O O O O O Si Si O O O Si Si O O O Si O O Si O O O O O O O O Hf O O O Hf O O O O O O O O O O O Hf Hf O O O O Hf O Hf Hf Hf Hf Hf O O O O Hf O Hf O Hf Hf O O O O Hf O O Hf O Hf Hf Hf O O Hf Hf O Hf Hf O O O O Hf O O O O O O O O O O Mg Mg Mg O O O O O V V O Mg Mg O O Mg O O", "tags": "1000001001111010101000100000111111001100000110100011111111101111011010001222122122122221111112211121212112121222112111222112211122122121112212211111111111111111111", "positions_angstrom": [[4.522, 5.771, 11.99], [4.351, 6.326, 9.024], [2.448, 8.462, 8.175], [2.838, 4.144, 6.335], [7.627, 9.33, 5.477], [5.653, 1.527, 7.924], [5.075, 0.792, 9.252], [7.677, 0.293, 6.172], [6.146, 0.677, 6.605], [0.795, 4.552, 12.82], [6.237, 0.344, 15.707], [3.948, 6.324, 10.589], [7.217, 7.509, 12.284], [7.079, 5.138, 6.277], [8.046, 9.79, 11.591], [1.261, 4.443, 6.585], [2.169, 4.076, 10.6], [0.442, 7.311, 6.526], [5.504, 9.249, 10.819], [1.574, 8.473, 6.792], [0.241, 3.421, 5.784], [9.214, 2.897, 6.1], [8.641, 5.213, 12.44], [8.537, 1.519, 5.441], [8.112, 7.9, 6.107], [5.745, 7.101, 8.866], [7.882, 7.853, 7.728], [10.353, 6.924, 7.976], [10.423, 3.078, 10.255], [10.451, 8.764, 12.555], [0.164, 7.3, 9.512], [9.604, 9.422, 11.344], [7.478, 6.028, 11.68], [0.268, 5.85, 10.249], [7.291, 6.694, 8.717], [4.309, 4.074, 7.013], [6.224, 9.477, 13.496], [7.136, 9.822, 14.83], [3.362, 9.729, 8.523], [4.557, 2.524, 7.326], [8.149, 4.062, 5.716], [8.451, 0.153, 7.589], [8.473, 1.536, 8.458], [9.595, 8.352, 10.122], [4.231, 10.119, 9.994], [7.405, 5.312, 7.869], [1.513, 8.2, 9.5], [3.285, 7.091, 8.089], [7.002, 2.208, 8.528], [9.685, 7.836, 5.673], [6.64, 9.039, 11.973], [9.83, 4.86, 13.512], [7.914, 6.272, 10.136], [2.295, 2.344, 12.66], [9.218, 2.22, 12.406], [9.785, 1.798, 11.028], [2.298, 1.657, 14.137], [8.761, 1.199, 9.956], [0.086, 0.305, 11.175], [4.376, 4.826, 8.448], [2.167, 3.913, 12.21], [6.049, 5.246, 11.784], [3.153, 10.302, 11.128], [0.79, 4.36, 9.793], [0.984, 4.418, 8.204], [1.498, 0.249, 14.136], [4.461, 6.987, 13.088], [9.368, 2.627, 7.698], [8.094, 9.457, 18.733], [7.318, 6.586, 5.543], [1.026, 5.926, 5.947], [5.529, 4.662, 6.088], [3.905, 8.1, 17.89], [3.88, 6.454, 21.737], [6.367, 1.207, 23.496], [3.88, 9.953, 21.738], [7.049, 3.104, 19.476], [6.41, 6.454, 21.539], [1.162, 6.45, 21.56], [7.843, 4.924, 20.03], [6.366, 4.705, 23.493], [3.568, 1.2, 23.557], [2.374, 4.179, 19.256], [8.807, 8.201, 23.559], [1.122, 4.7, 23.516], [6.367, 8.21, 23.489], [9.136, 2.947, 21.744], [10.362, 1.085, 19.928], [6.365, 10.12, 19.394], [4.458, 0.743, 16.544], [5.432, 8.13, 19.821], [10.497, 4.959, 19.81], [4.845, 6.295, 17.987], [6.409, 9.961, 21.535], [2.419, 6.451, 23.14], [0.999, 2.394, 17.5], [1.22, 6.724, 19.375], [8.94, 5.09, 18.313], [10.254, 1.198, 22.039], [1.298, 10.065, 19.367], [7.66, 9.952, 23.124], [2.358, 1.38, 19.514], [1.164, 9.952, 21.558], [10.197, 6.764, 17.884], [2.185, 6.832, 17.537], [2.418, 2.949, 23.139], [8.566, 10.356, 14.3], [10.251, 4.698, 22.042], [5.159, 9.771, 17.875], [7.66, 6.451, 23.126], [2.419, 9.951, 23.14], [9.136, 9.949, 21.742], [0.092, 8.316, 15.792], [9.17, 3.061, 18.718], [6.411, 2.95, 21.536], [0.698, 2.968, 19.415], [4.932, 5.297, 15.266], [7.319, 1.296, 18.719], [7.659, 2.948, 23.125], [3.567, 8.201, 23.556], [4.998, 4.703, 22.02], [0.789, 6.435, 16.029], [6.278, 6.257, 19.382], [1.164, 2.945, 21.557], [3.882, 2.952, 21.74], [8.962, 8.386, 17.386], [3.764, 2.793, 19.354], [9.981, 6.243, 14.395], [4.997, 8.205, 22.018], [4.999, 1.203, 22.019], [5.169, 1.346, 19.968], [1.123, 8.202, 23.516], [8.806, 4.698, 23.557], [9.462, 3.67, 14.562], [10.252, 8.201, 22.042], [6.978, 4.271, 17.782], [2.369, 6.152, 14.859], [0.015, 9.982, 17.762], [1.123, 1.202, 23.516], [8.809, 1.197, 23.558], [1.438, 2.768, 15.009], [9.137, 6.45, 21.747], [3.566, 4.702, 23.554], [2.805, 10.042, 17.069], [3.558, 4.635, 12.638], [9.17, 0.995, 18.201], [1.622, 10.023, 12.218], [8.924, 1.749, 14.163], [5.221, 4.36, 19.852], [4.22, 7.911, 15.807], [7.749, 6.832, 18.14], [10.407, 4.638, 16.757], [2.586, 8.413, 19.45], [0.132, 2.953, 16.114], [4.031, 6.594, 14.762], [4.49, 2.592, 17.481], [5.207, 4.541, 17.005], [1.122, 9.995, 16.025], [0.093, 8.273, 19.936], [3.708, 1.456, 14.856], [9.444, 8.328, 14.164], [7.768, 8.533, 15.72], [9.513, 1.671, 16.137]]}, "structure_after_r2SCAN": {"cell_angstrom": [10.5, 10.5, 29.0], "elements": "Si Si Si O O Si O Si O O O O O Si O Si O Si O O O Si O O Si O O O O O Si Si Si O Si Si O Si O O O O Si O Si O O O O O Si Si O O O Si Si O O O Si O O Si O O O O O O O O Hf O O O Hf O O O O O O O O O O O Hf Hf O O O O Hf O Hf Hf Hf Hf Hf O O O O Hf O Hf O Hf Hf O O O O Hf O O Hf O Hf Hf Hf O O Hf Hf O Hf Hf O O O O Hf O O O O O O O O O O Mg Mg Mg O O O O O V V O Mg Mg O O Mg O O", "tags": "1000001001111010101000100000111111001100000110100011111111101111011010001222122122122221111112211121212112121222112111222112211122122121112212211111111111111111111", "positions_angstrom": [[4.551, 5.991, 12.022], [4.351, 6.326, 9.024], [2.448, 8.462, 8.175], [2.838, 4.144, 6.335], [7.627, 9.33, 5.477], [5.653, 1.527, 7.924], [5.064, 0.815, 9.245], [7.677, 0.293, 6.172], [6.146, 0.677, 6.605], [0.846, 4.861, 12.852], [6.313, 0.777, 15.606], [3.968, 6.421, 10.59], [7.241, 7.691, 12.303], [7.079, 5.138, 6.277], [8.099, 9.929, 11.596], [1.261, 4.443, 6.585], [2.19, 4.302, 10.611], [0.442, 7.311, 6.526], [5.526, 9.35, 10.842], [1.574, 8.473, 6.792], [0.241, 3.421, 5.784], [9.214, 2.897, 6.1], [8.684, 5.469, 12.509], [8.537, 1.519, 5.441], [8.112, 7.9, 6.107], [5.745, 7.101, 8.866], [7.882, 7.853, 7.728], [10.353, 6.924, 7.976], [10.497, 3.156, 10.262], [10.503, 8.936, 12.554], [0.145, 7.362, 9.502], [9.65, 9.551, 11.322], [7.498, 6.21, 11.715], [0.214, 5.919, 10.249], [7.291, 6.694, 8.717], [4.309, 4.074, 7.013], [6.312, 9.712, 13.507], [7.205, 10.175, 14.813], [3.362, 9.729, 8.523], [4.557, 2.524, 7.326], [8.149, 4.062, 5.716], [8.451, 0.153, 7.589], [8.473, 1.536, 8.458], [9.616, 8.453, 10.126], [4.226, 10.155, 9.989], [7.405, 5.312, 7.869], [1.515, 8.219, 9.496], [3.285, 7.091, 8.089], [7.002, 2.208, 8.528], [9.685, 7.836, 5.673], [6.679, 9.213, 11.982], [9.906, 5.216, 13.548], [7.913, 6.359, 10.158], [2.315, 2.62, 12.644], [9.29, 2.395, 12.416], [9.81, 1.92, 11.032], [2.35, 1.957, 14.116], [8.772, 1.308, 9.976], [0.12, 0.439, 11.161], [4.376, 4.826, 8.448], [2.19, 4.194, 12.217], [6.072, 5.432, 11.882], [3.161, 10.378, 11.127], [0.8, 4.458, 9.787], [0.984, 4.418, 8.204], [1.624, 0.513, 14.134], [4.506, 7.298, 13.025], [9.368, 2.627, 7.698], [8.26, 10.052, 18.686], [7.318, 6.586, 5.543], [1.026, 5.926, 5.947], [5.529, 4.662, 6.088], [4.052, 8.639, 17.837], [4.085, 7.022, 21.736], [6.573, 1.776, 23.495], [4.086, 10.522, 21.737], [7.219, 3.657, 19.474], [6.615, 7.023, 21.538], [1.368, 7.018, 21.559], [8.01, 5.477, 20.041], [6.572, 5.274, 23.492], [3.773, 1.769, 23.556], [2.537, 4.714, 19.2], [9.012, 8.77, 23.558], [1.327, 5.269, 23.515], [6.573, 8.779, 23.488], [9.342, 3.516, 21.743], [10.549, 1.619, 19.923], [6.524, 10.68, 19.379], [4.595, 1.254, 16.52], [5.638, 8.696, 19.839], [10.679, 5.506, 19.821], [5.03, 6.858, 17.974], [6.614, 10.53, 21.534], [2.624, 7.02, 23.138], [1.084, 2.847, 17.503], [1.391, 7.276, 19.358], [9.112, 5.622, 18.328], [10.46, 1.767, 22.038], [1.493, 10.608, 19.344], [7.865, 10.521, 23.123], [2.544, 1.933, 19.502], [1.369, 10.521, 21.557], [10.363, 7.276, 17.893], [2.329, 7.373, 17.511], [2.624, 3.518, 23.138], [8.643, 10.692, 14.294], [10.457, 5.267, 22.041], [5.311, 10.315, 17.871], [7.865, 7.02, 23.125], [2.624, 10.52, 23.139], [9.342, 10.518, 21.741], [0.167, 8.749, 15.784], [9.324, 3.598, 18.753], [6.617, 3.519, 21.535], [0.868, 3.508, 19.392], [5.016, 5.785, 15.268], [7.473, 1.856, 18.707], [7.865, 3.517, 23.124], [3.772, 8.77, 23.554], [5.204, 5.272, 22.019], [0.897, 6.876, 16.03], [6.447, 6.82, 19.386], [1.37, 3.514, 21.556], [4.088, 3.521, 21.739], [9.11, 8.897, 17.388], [3.939, 3.346, 19.339], [10.073, 6.6, 14.423], [5.203, 8.774, 22.017], [5.205, 1.772, 22.018], [5.355, 1.911, 19.968], [1.328, 8.771, 23.515], [9.011, 5.267, 23.556], [9.531, 4.026, 14.605], [10.458, 8.77, 22.04], [7.147, 4.838, 17.789], [2.466, 6.652, 14.845], [0.204, 10.46, 17.761], [1.329, 1.771, 23.515], [9.015, 1.766, 23.557], [1.446, 3.031, 14.995], [9.342, 7.019, 21.746], [3.771, 5.271, 23.553], [2.954, 10.543, 17.079], [3.566, 4.904, 12.707], [9.324, 1.473, 18.232], [1.648, 10.203, 12.247], [8.952, 2.094, 14.198], [5.384, 4.92, 19.851], [4.345, 8.434, 15.743], [7.938, 7.386, 18.194], [10.544, 5.088, 16.757], [2.772, 8.946, 19.435], [0.174, 3.35, 16.108], [4.13, 7.077, 14.736], [4.664, 3.112, 17.471], [5.381, 5.078, 17.005], [1.28, 10.378, 16.03], [0.275, 8.829, 19.936], [3.768, 1.873, 14.849], [9.5, 8.678, 14.179], [7.824, 8.941, 15.781], [9.546, 2.081, 16.197]]}, "run_times": ["melt and quench of 2 cells with the learned potential PET-MAD, 64 runs (163 atoms): 3,228 to 6,364 s each on 4 vCPUs (AMD EPYC, Intel Xeon).", "r²SCAN relaxation, 128 runs (163 atoms): 107 to 753 s each on 16 vCPUs (AMD EPYC, Intel Xeon).", "HSE06 single point, 4 runs (163 atoms): 547 to 902 s each on 16 vCPUs (AMD EPYC, Intel Xeon)."]}